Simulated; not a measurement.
{"material": "amorphous In₄₁Si₂₄Sn₂₃Mg₁₂ oxide", "nominal_atomic_percent": {"In": 15.33, "Mg": 4.49, "O": 62.62, "Si": 8.97, "Sn": 8.6}, "how_its_cells_were_made": "The learned potential PET-MAD-S 1.6 cooled 6 melts of about 100 atoms (starting temperature 3700 to 4100 K) at 82 to 91 K/ps, with its pressure corrected to DFT's, to 45% of their starting temperature, and then to 300 K in a few ps. VASP, in r²SCAN+rVV10 without spin, then relaxed each glass's atoms and volume at 0 K. Springs kept the hot anions from pairing. So fast a quench leaves more disorder than a real glass has, and the composition may really crystallise or unmix.", "cell": "Number 4 of 6. One cell's values scatter about the glass's.", "atoms_in_the_cell": {"In": 16, "Mg": 4, "O": 64, "Si": 9, "Sn": 9}, "structure": {"method": "A learned potential's quench, last relaxed in r²SCAN+rVV10 by our DFT code.", "cubic_cell_side_angstrom": 10.811, "positions_angstrom": {"In": [[8.89, 8.1, 9.12], [8.6, 0.92, 8.58], [2.25, 3.85, 10.44], [2.94, 7.09, 5.58], [5.51, 9.87, 1.49], [5.23, 1.75, 7.29], [4.41, 2.34, 2.14], [5.43, 4.79, 5.05], [0.67, 2.32, 2.54], [1.27, 5.22, 7.61], [2.5, 2.86, 4.94], [7.84, 9.13, 3.87], [5.7, 8.54, 6.34], [0.22, 8.79, 3.62], [4.94, 5.34, 8.13], [3.13, 5.21, 2.36]], "Mg": [[3.5, 6.8, 10.32], [10.13, 2.64, 10.72], [2.57, 10.63, 2.59], [2.9, 10.51, 6.56]], "O": [[7.27, 1.49, 7.06], [10.48, 1.14, 9.45], [1.59, 7.27, 7.47], [8.18, 2.29, 10.18], [3.0, 2.18, 9.16], [7.27, 7.59, 5.28], [4.85, 3.7, 6.83], [6.42, 5.68, 3.14], [5.95, 1.66, 3.59], [4.84, 6.4, 6.29], [2.1, 5.9, 0.66], [8.33, 3.76, 2.85], [8.48, 10.12, 9.91], [2.67, 1.73, 3.12], [3.93, 0.49, 0.93], [6.22, 8.28, 2.67], [1.19, 2.34, 0.58], [2.03, 10.6, 9.07], [9.94, 1.45, 6.87], [0.7, 3.67, 8.78], [9.53, 9.65, 4.97], [6.53, 4.18, 9.55], [9.0, 6.03, 3.96], [0.02, 8.96, 8.57], [4.12, 6.64, 3.68], [6.38, 10.2, 5.03], [8.67, 3.61, 7.89], [6.78, 8.87, 8.07], [10.15, 4.98, 6.07], [0.33, 2.47, 4.61], [2.02, 8.76, 2.34], [1.38, 4.33, 3.17], [4.43, 10.36, 3.25], [0.3, 9.73, 0.31], [0.67, 7.46, 5.23], [10.29, 4.43, 0.65], [6.38, 2.62, 1.17], [8.85, 5.6, 9.6], [2.07, 5.05, 5.64], [3.75, 8.92, 5.83], [8.28, 5.97, 1.39], [7.46, 4.36, 5.44], [9.62, 7.54, 7.11], [4.67, 6.71, 1.19], [5.22, 9.52, 10.28], [1.91, 1.48, 6.53], [7.24, 5.84, 7.68], [9.32, 8.96, 2.31], [3.03, 5.25, 8.97], [2.11, 8.27, 10.21], [0.93, 9.74, 6.34], [9.56, 1.44, 1.63], [4.39, 10.78, 7.89], [5.65, 1.71, 9.57], [3.87, 3.87, 0.93], [8.66, 1.52, 4.45], [10.23, 7.14, 10.81], [4.93, 7.23, 9.07], [4.27, 1.05, 5.46], [7.26, 7.77, 10.34], [4.1, 3.84, 3.83], [0.32, 6.79, 2.75], [7.39, 10.77, 1.93], [0.75, 0.02, 3.51]], "Si": [[6.06, 8.34, 9.45], [1.09, 9.44, 9.71], [8.02, 5.32, 2.83], [0.37, 8.26, 6.9], [5.37, 6.91, 2.61], [6.64, 2.69, 10.38], [7.86, 4.73, 8.69], [5.26, 0.37, 4.38], [9.47, 5.72, 0.31]], "Sn": [[7.77, 1.88, 2.64], [3.95, 0.45, 9.75], [8.44, 6.17, 6.0], [1.17, 1.72, 8.35], [9.25, 10.35, 0.92], [8.52, 2.76, 6.06], [1.08, 7.57, 1.07], [10.62, 0.55, 5.21], [0.29, 5.52, 4.33]]}}, "density": {"method": "The volume that VASP's r²SCAN+rVV10 gave after the learned potential's quench.", "known_error": "It was 4% from the measured density (root mean square) in 45 oxide glasses and dense films.", "g_per_cm3": 5.62}, "thermal_conductivity": {"method": "Calculated by the harmonic theory of Allen and Feldman, in r²SCAN+rVV10 without spin, by our plane-wave PAW DFT code. That relaxed the cell's atoms again at its volume, to 0.003 eV/Å, and found its force constants by perturbation theory, at 500 eV and Γ. They were interpolated to 4×4×4 wavevectors, with the long-ranged forces of the Born charges. A mode's diffusivity sums its couplings to the others by the heat flux, and we gave that sum's delta function a Gaussian's standard deviation of 1.2 meV, which is four spacings of the lower half of the modes. The modes have Bose–Einstein statistics, and the structure is frozen at every temperature. Anharmonicity, the long free paths of sound waves, any electrons' heat and a film's interfaces are left out.", "known_error": "It usually reads low, and it failed its check on films. For about 55 bulk oxide glasses at room temperature, it gave a median 0.8 of the measured value, and 0.65 to 1.1 for eight in ten. About a quarter of those were measured as diffusivities, which we multiplied by our own heat capacities. For 19 oxide and nitride films the median was 0.8 too, but that range was 0.5 to 1.6, and it predicted the changes between one laboratory's films no better than assuming none. In–Zn and In–Ga–Zn oxides read 0.45 to 0.75, and no oxide of Hf or Zr could be checked. Other temperatures are nearly unchecked, and the cold values can be much lower still, as Si₃N₄'s was at 100 K.", "at_300_k_w_per_m_k": 0.726, "along_x_y_and_z_at_300_k_w_per_m_k": [0.704, 0.707, 0.767], "by_temperature_w_per_m_k": {"100 K": 0.388, "150 K": 0.522, "200 K": 0.616, "250 K": 0.681, "300 K": 0.726, "400 K": 0.782, "500 K": 0.814, "600 K": 0.832}}, "dielectric_response": {"method": "Perturbation theory in r²SCAN+rVV10 by our DFT code, on a shifted 2×2×2 mesh, with the ions' part from the harmonic modes at Γ. One soft mode can dominate that part in a cell.", "known_error": "These weren't themselves checked against measurements. In 356 oxide cells both constants were a median 2% above those of a method in VASP, whose static constant erred by about 25% against measured oxides. That one was 1.6 to 1.8 times too high for five of nine films with much La or Zr, and only 0.4 to 0.6 of the four highest measured constants, those of Nb₂O₅, SrTa₂O₆, LaLuO₃ and a bismuth borate.", "electronic_dielectric_constant": 3.77, "static_dielectric_constant": 13.7, "mean_born_charges_e": {"In": 3.24, "Mg": 2.16, "O": -1.98, "Si": 3.39, "Sn": 3.97}}, "run_times": ["r²SCAN+rVV10 relaxation, perturbation theory with a field and Allen–Feldman sums in our DFT code (102 atoms): 589 s on 16 vCPUs (AMD EPYC)."]}